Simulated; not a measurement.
{"formula": "BiCrNbO6", "space_group": "Cmm2", "property": "electric field gradients and quadrupole couplings", "method": {"name": "r²SCAN+U (U = 1 eV on Cr)", "program": "dft", "known_error": "In our tests on 74 crystals, none a known magnet or with a U, 83 quadrupole couplings lay typically 10% from the measured ones, but small ones can be far off, and in four salts with nearly degenerate d orbitals Fe's Mössbauer splittings were mostly 1.6 to 3 times too large."}, "notes": ["The gradients are for atoms at rest. Vzz is the tensor's principal value of largest size. A coupling is the size of eQVzz/h, for the isotope's tabulated quadrupole moment Q (Stone, IAEA, INDC(NDS)-0833, 2021, and for Bi arXiv:2503.19488). A site's number counts its element's sites in the structure's order. The gradients are calculated with harder PAW data than usual, which can change the gradients at elements other than Bi by about a tenth.", "Spin–orbit coupling is left out, which can move the gradients at and beside Bi. In our tests it moved some heavy elements' by next to nothing, and Bi's in Bi₂Se₃ by over half.", "The gradients are those of the magnetic state, whose order, uneven filling of the orbitals or slight distortion can give a site a gradient or an asymmetry that the structure's symmetry forbids. Where it makes a site's atoms differ, the largest is given. An NQR line leaves out the hyperfine field of that order, which would split it.", "The remaining notes are on the crystal's structure and ground state.", "In our tests on oxides, the gap in r²SCAN with a U missed measured ones by 0.5 eV on average, and was about as often too wide as too narrow.", "r²SCAN+U can choose the wrong magnetic order, or give one to a crystal that really has none."], "caution": "Some of these results are doubtful; see the notes after them.", "values": {"sites": {"Bi1": {"Vzz_1e21_V_per_m2": 12.7, "asymmetry": 0.28, "Vzz_axis": "along a", "isotope": "209Bi", "quadrupole_coupling_size_MHz": 129, "highest_NQR_line_MHz": 21.4}, "Bi2": {"Vzz_1e21_V_per_m2": 7.09, "asymmetry": 0.69, "Vzz_axis": "along b", "isotope": "209Bi", "quadrupole_coupling_size_MHz": 72.3, "highest_NQR_line_MHz": 11.6}, "Cr1": {"Vzz_1e21_V_per_m2": 1.2, "asymmetry": 0.59, "isotope": "53Cr", "quadrupole_coupling_size_MHz": 4.36, "highest_NQR_line_MHz": 2.3}, "Cr2": {"Vzz_1e21_V_per_m2": -2.68, "asymmetry": 0.71, "isotope": "53Cr", "quadrupole_coupling_size_MHz": 9.73, "highest_NQR_line_MHz": 5.26}, "Nb1": {"Vzz_1e21_V_per_m2": 10.5, "asymmetry": 0.0, "isotope": "93Nb", "quadrupole_coupling_size_MHz": 81.6, "highest_NQR_line_MHz": 13.6}, "Nb2": {"Vzz_1e21_V_per_m2": 12.8, "asymmetry": 0.19, "isotope": "93Nb", "quadrupole_coupling_size_MHz": 99.2, "highest_NQR_line_MHz": 16.5}, "O1": {"Vzz_1e21_V_per_m2": 9.15, "asymmetry": 0.48, "isotope": "17O", "quadrupole_coupling_size_MHz": 5.66, "highest_NQR_line_MHz": 1.63}, "O2": {"Vzz_1e21_V_per_m2": -2.94, "asymmetry": 0.96, "isotope": "17O", "quadrupole_coupling_size_MHz": 1.82, "highest_NQR_line_MHz": 0.485}, "O3": {"Vzz_1e21_V_per_m2": -4.55, "asymmetry": 0.27, "isotope": "17O", "quadrupole_coupling_size_MHz": 2.82, "highest_NQR_line_MHz": 0.833}, "O4": {"Vzz_1e21_V_per_m2": -10.8, "asymmetry": 0.99, "isotope": "17O", "quadrupole_coupling_size_MHz": 6.7, "highest_NQR_line_MHz": 1.78}, "O5": {"Vzz_1e21_V_per_m2": -9.92, "asymmetry": 0.78, "isotope": "17O", "quadrupole_coupling_size_MHz": 6.14, "highest_NQR_line_MHz": 1.68}, "O6": {"Vzz_1e21_V_per_m2": 3.57, "asymmetry": 0.66, "isotope": "17O", "quadrupole_coupling_size_MHz": 2.21, "highest_NQR_line_MHz": 0.618}}}, "structure": {"cell": {"a": 6.701, "b": 6.844, "c": 9.562}, "sites": [["Bi", "2a", 0, 0, 0], ["Bi", "2b", 0, 0.5, 0.4867], ["Cr", "2a", 0, 0, 0.3298], ["Cr", "2b", 0, 0.5, 0.8172], ["Nb", "2a", 0, 0, 0.6621], ["Nb", "2b", 0, 0.5, 0.1525], ["O", "4d", 0.1841, 0, 0.4907], ["O", "4d", 0.2074, 0, 0.7953], ["O", "4d", 0.2098, 0, 0.1827], ["O", "4e", 0, 0.2958, 0.3191], ["O", "4e", 0, 0.3027, 0.6607], ["O", "4e", 0, 0.328, 0.9906]], "relaxed_in": "r²SCAN+U (U = 1 eV on Cr)", "starting_structure": "a calculated one from the Alexandria database"}, "ground_state": {"method": "r²SCAN+U", "program": "dft", "energy_above_hull_meV_per_atom": 120, "magnetic_order": "ferrimagnetic"}, "notes_on_the_results": {"notes": ["By Löwdin's projections, Bi1's p orbital along the axis of Vzz holds 0.49 electrons, and the two across it 0.52 each on average; Bi2's p orbital along the axis of Vzz holds 0.54 electrons, and the two across it 0.55 each on average. These counts move charge from anions to cations, so they compare only between sites with like neighbours, and to about 0.03 electron. In our tests an imbalance of under 0.2 electron followed the gradient poorly.", "Where the asymmetry is near 1, Vzz's sign and axis say little.", "The remaining notes are on the crystal's structure and ground state.", "The crystal's relaxation began in space group P4_2nm with 18 atoms in the primitive cell, and didn't keep that symmetry.", "Its opposed Cr moments are equal, as in an antiferromagnet, and it counts as ferrimagnetic only because no symmetry relates their sites.", "Against the structure on which the magnetic orders were first compared, the lowest one's relaxation strains the crystal by up to 1.1% and shifts atoms by up to 0.15 Å.", "The electrons with a U may settle in several states, and this is the lowest that a search found in this cell."]}, "run_times": {"this_property": ["r²SCAN+U single point with electric field gradients (36 atoms, 96 k-points, spin-polarised, 800 eV cutoff): 2.5 min on 16 vCPUs (AMD EPYC).", "r²SCAN+U single point (36 atoms, 96 k-points, spin-polarised): 93 s on 16 vCPUs (AMD EPYC).", "Together these used 65 vCPU-minutes."]}}